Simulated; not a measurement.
{"formula": "Ga2SnGeS6", "space_group": "Fdd2", "property": "refractive index and optical absorption", "method": {"name": "r²SCAN+rVV10 by independent particles, moved to HSE06's gap, without excitons, local fields, phonons or spin–orbit coupling", "program": "dft", "known_error": "In our tests on 54 crystals with direct gaps over 1.2 eV, it missed the refractive index measured below the gap by 3% on average, while Abbe numbers were about a quarter too high, and absorption near the edge was often only half the measured."}, "notes": ["The onsets share the error of HSE06's gap. In our tests on 150 semiconductors to which it gave 1 to 4 eV, HSE06 missed the measured gap by 0.3 eV on average, and was up to about 1 eV too narrow in ionic ones.", "The remaining notes are on the crystal's structure and ground state.", "The gap in r²SCAN+rVV10 is typically 20 to 30% too narrow, by our tests."], "structure": {"cell": {"a": 7.167, "b": 45.27, "c": 11.646}, "sites": [["Ga", "16b", 0.0075, 0.1844, 0], ["Ga", "16b", 0.0268, 0.1336, 0.2306], ["Sn", "16b", 0.04, 0.3256, 0.0976], ["Ge", "8a", 0, 0, 0.3129], ["Ge", "8a", 0, 0, 0.8022], ["S", "16b", -0.0021, 0.0397, 0.2031], ["S", "16b", 0.0135, 0.3695, 0.924], ["S", "16b", -0.0049, 0.1441, 0.8933], ["S", "16b", 0.0074, 0.2544, 0.1773], ["S", "16b", 0.0172, 0.0392, 0.6861], ["S", "16b", 0.0923, 0.1809, 0.1857]], "relaxed_in": "r²SCAN+rVV10", "starting_structure": "a calculated one from the Materials Project"}, "values": {"refractive_index_at_long_wavelengths": 2.49, "electronic_permittivity": 6.2, "refractive_index_at_589_nm": 2.66, "refractive_index_at_589_nm_by_polarisation": {"along a": 2.65, "along b": 2.73, "along c": 2.61}, "birefringence_at_long_wavelengths": 0.085, "birefringence_at_589_nm": 0.114, "abbe_number": null, "onset_of_direct_absorption_at_1_per_μm_eV": 2.8, "onset_above_band_gap_eV": 0.61, "onset_of_direct_absorption_at_10_per_μm_eV": 3.41, "direct_absorption_at_589_nm_per_μm": 0, "efficiency_of_an_ideal_solar_cell_0.5_μm_thick_by_direct_absorption_percent": 10.0}, "ground_state": {"method": "r²SCAN+rVV10", "program": "dft", "energy_above_hull_meV_per_atom": 48, "magnetic_order": "none"}, "notes_on_the_results": {"notes": ["Every transition is moved up by 0.68 eV, which makes the least direct gap 2.19 eV, as in HSE06. That is also its band gap.", "The transition across r²SCAN+rVV10's least direct gap, at Γ, is weak: its Kane energy 2|p|²/m is 0.04 eV, as a mean over polarisations (0.12 along a, 0.00 along b and 0.00 along c). That is summed over the 2 transitions within about 0.03 eV of the lowest. The first transition at that point whose mean Kane energy is 1 eV or more lies 1.41 eV higher.", "Direct absorption that is under 1 per μm, but can still matter in a thick piece, begins at the least direct gap of 2.19 eV.", "Some polarisation reaches 1 per μm at 2.46 eV, and at 2.84 eV all of them do, a spread of 0.38 eV. By axis, it is first reached at 2.84 eV along a, 2.46 eV along b and 2.63 eV along c. In between, the strongest absorption falls back to 0.90 per μm, at 2.76 eV.", "Up to 9 eV, the mean ε₂, smoothed by 0.1 eV, has a peak of 9.3 at 5.5 eV.", "The mean index rises by 0.1447 from 656 to 486 nm, for an Abbe number of 11.5, which doesn't count, since the crystal absorbs at or near those wavelengths.", "Sunlight (AM1.5G) offers 10.8 mA/cm² above the band gap of 2.19 eV, of which a film 500 nm thick on a mirror, with no reflection at its front, absorbs 5.8. With only the radiative loss of a perfect absorber with that gap, a film's efficiency would be 10.0%."]}, "run_times": {"this_property": ["HSE06 single point with band energies (40 atoms, 9 k-points, bands at 4 k-points): 56 s on 32 vCPUs (AMD EPYC).", "r²SCAN+rVV10 single point with independent-particle optics, 2 runs (40 atoms, 21 k-points): 72 s (1 k-point for the optics, 68 empty bands) and 17 min (173 empty bands, k·p interpolation between the k-points) on 16 vCPUs.", "Together these used 5.4 vCPU-hours."]}}